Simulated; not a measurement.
{"formula": "BaCaAl4O8", "space_group": "Imm2", "property": "lattice thermal conductivity", "of": {"temperature_K": 300}, "method": {"name": "the phonons' Boltzmann equation with three-phonon, four-phonon and isotope scattering, and wave-like tunnelling between branches, on forces from r²SCAN", "program": "The DFT code, phono3py 4.13 and FourPhonon 1.3, with our own scripts for the force constants", "known_error": "In our test of r²SCAN near 300 K on 44 crystals that are bonded in three dimensions, it lay typically 13% above single crystals' measured values and 50% above polycrystals', and one in ten was off by a factor of 2."}, "notes": ["The crystal is taken as perfectly ordered, and any mixing of its elements on one kind of site, as in a solid solution, would usually lower the conductivity, and greatly if their masses differ widely.", "The conductivity is a mean over directions, for the perfect lattice as it is at 0 K, whether or not that survives to this temperature.", "The force constants were fitted to the forces in 100 randomly displaced supercells, with Born charges found by perturbation theory with r²SCAN.", "The strongest bonds set the cubic forces' share, which says little of a loosely held atom.", "The carriers' medians are weighted by the heat that each mode carries, and that of the free path needn't be the product of the other two. These medians follow whichever modes still carry the heat, so more scattering can raise them.", "Branches are counted from the lowest at each wavevector.", "The phonons' mesh has 630 wavevectors, and a listed mode's share of the heat is that of all its equivalent wavevectors together. The modes nearest Γ also stand for the longer waves that the mesh misses, so their shares, and those of the lowest frequencies, depend on the mesh.", "Tunnelling between branches is in the conductivity, and is left out of the shares of the heat and of the medians.", "Wavevectors q are in the reciprocal axes of the conventional cell.", "The remaining notes are on the crystal's structure and ground state.", "The gap in r²SCAN is typically 20 to 30% too narrow, by our tests."], "values": {"conductivity_W_per_m_K": 4.3, "conductivity_by_axis_W_per_m_K": {"a": 4.1, "b": 4.4, "c": 4.4}, "isotopically_pure_conductivity_W_per_m_K": 4.3, "conductivity_in_100_nm_grains_W_per_m_K": 3.3, "conductivity_by_axis_within_one_100_nm_grain_W_per_m_K": {"a": 3.1, "b": 3.4, "c": 3.2}, "frequency_below_which_heat_is_carried_in_100_nm_grains_cm-1": {"50%": 123, "90%": 433}, "percent_of_heat_by_the_lowest_three_branches_in_100_nm_grains": 45, "lattice_thermal_diffusivity_mm2_per_s": 2.0, "isochoric_heat_capacity_MJ_per_m3_K": 2.19, "heat_carriers": {"median_free_path_nm": 18, "median_speed_km_per_s": 2.8, "median_lifetime_ps": 6.8, "percent_of_heat_capacity_that_carries_half_the_heat": 1.1}, "frequency_below_which_heat_is_carried_cm-1": {"50%": 70, "90%": 391}, "percent_of_heat_by_frequency_cm-1": {"0 to 100": 59, "100 to 200": 15, "200 to 300": 9, "300 to 400": 8, "400 to 500": 3, "500 to 600": 2, "over 600": 5}, "percent_of_heat_by_branch": {"1": 15, "2": 24, "3": 20, "4": 2, "5": 2, "6": 3, "7 to 42": 34}, "modes_that_carry_the_most_heat": [{"branch": 3, "at": "q = (1/7, 0, 0)", "equivalent_wavevectors": 2, "frequency_cm-1": 39, "speed_km_per_s": 6.4, "lifetime_ps": 30, "percent_of_heat": 3.2}, {"branch": 3, "at": "q = (0, 1/5, 0)", "equivalent_wavevectors": 2, "frequency_cm-1": 53, "speed_km_per_s": 6.6, "lifetime_ps": 19, "percent_of_heat": 3.0}, {"branch": 2, "at": "q = (1/7, 0, 1/9)", "equivalent_wavevectors": 4, "frequency_cm-1": 37, "speed_km_per_s": 3.6, "lifetime_ps": 40, "percent_of_heat": 3.0}, {"branch": 1, "at": "q = (0, 0, 1/9)", "equivalent_wavevectors": 2, "frequency_cm-1": 28, "speed_km_per_s": 3.7, "lifetime_ps": 57, "percent_of_heat": 2.8}, {"branch": 3, "at": "q = (0, 0, 1/9)", "equivalent_wavevectors": 2, "frequency_cm-1": 50, "speed_km_per_s": 5.8, "lifetime_ps": 21, "percent_of_heat": 2.6}, {"branch": 1, "at": "q = (1/7, 1/5, 0)", "equivalent_wavevectors": 4, "frequency_cm-1": 35, "speed_km_per_s": 3.4, "lifetime_ps": 31, "percent_of_heat": 2.1}, {"branch": 2, "at": "q = (0, 1/5, 0)", "equivalent_wavevectors": 2, "frequency_cm-1": 28, "speed_km_per_s": 3.5, "lifetime_ps": 44, "percent_of_heat": 2.0}, {"branch": 3, "at": "q = (1/7, 0, 1/9)", "equivalent_wavevectors": 4, "frequency_cm-1": 57, "speed_km_per_s": 5.0, "lifetime_ps": 13, "percent_of_heat": 1.9}], "heat_capacity_weighted_anharmonic_linewidth_percent_of_frequency": 1.6, "cubic_forces_at_classical_thermal_displacements_percent_of_harmonic": 15, "four_phonon_percent_of_heat_carrying_phonons_scattering": 8, "tunnelling_percent_of_conductivity": 9}, "structure": {"cell": {"a": 8.147, "b": 9.03, "c": 5}, "sites": [["Ba", "2a", 0, 0, 0], ["Ca", "2b", 0, 0.5, 0.4321], ["Al", "8e", 0.2047, 0.333, 0.9572], ["O", "4c", 0.2046, 0, 0.5592], ["O", "4d", 0, 0.3304, 0.0639], ["O", "8e", 0.2077, 0.3253, 0.6048]], "relaxed_in": "r²SCAN", "starting_structure": "a calculated one, made by putting other elements into a structure from the Materials Project or the Crystallography Open Database and relaxing it with the learned potential PET-OMat"}, "ground_state": {"method": "r²SCAN", "program": "dft", "energy_above_hull_meV_per_atom": 0, "magnetic_order": "none"}, "notes_on_the_results": {"notes": ["The conductivity would be 8% higher without four-phonon scattering, and unchanged in the relaxation-time approximation.", "Our own correction for the longest sound waves, which phono3py's mesh samples poorly, gives 13% of the conductivity.", "The grains' walls are taken to scatter every phonon. The conductivity in grains includes 0.40 W/(m K) of tunnelling, which was calculated again with the walls' scattering added to the modes' widths. The values by axis within one grain include tunnelling.", "Tunnelling isn't calculated again for the mean values without four-phonon scattering and with one isotope of each element, but is held at 0.39 W/(m K).", "By the fitted force constants, the lowest optical mode at Γ is 85 cm⁻¹, moving the atoms mostly along c, with 66% of its kinetic energy on Ba, 16% on O and 12% on Al; and the lowest mode of the waves that double the cell, at q = (1/2, 1/2, 0), is 65 cm⁻¹, moving the atoms mostly along c, with 97% of its kinetic energy on Ba. A mode can be low because its atoms are heavy, so these shares needn't show which atom is held most loosely.", "A separate calculation of its harmonic spectrum, by frozen waves, found no imaginary mode at its own wavevectors."]}, "run_times": {"this_property": ["Drawing of randomly displaced supercells: 2 s on 4 vCPUs (AMD EPYC).", "r²SCAN single point, 50 runs: from 10 s (42 atoms, 4 k-points) to 19 s (42 atoms, 12 k-points) on 4 vCPUs (AMD EPYC), summing to 11 min.", "r²SCAN single point, 54 runs: from 5 s (70 atoms, 4 k-points) to 14 s (70 atoms, 12 k-points) on 16 vCPUs, summing to 7.6 min.", "r²SCAN DFPT permittivity and Born charges with their ground state (14 atoms, 45 k-points, further k-points of its own for the field's response): 10 s on 16 vCPUs (AMD EPYC).", "phono3py and FourPhonon, phonon Boltzmann transport with three-phonon scattering and randomly sampled four-phonon processes, after a fit of force constants to given forces (14 atoms, 630 three-phonon q-points): 5.4 min on 16 vCPUs (AMD EPYC).", "Together these used 4.3 vCPU-hours."]}}